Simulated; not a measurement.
{"formula": "Ba6AsSe2Cl3", "space_group": "C2/m", "property": "relaxed structure and formation energy", "method": {"name": "r²SCAN+rVV10", "program": "dft"}, "notes": ["A learned potential took the relaxation's first steps, and DFT finished it. No distortion of lower symmetry was looked for, except any that an order of spins or orbitals brings, so the crystal may be unstable against one.", "The hull is built from a list of measured and predicted phases of these elements, in the same method. Most of those were relaxed by a learned potential and then loosely by DFT, which in a few left the potential's cell as it was.", "The states at the Fermi level are averaged over about 0.1 eV.", "A label such as Ba1 counts that element's sites, in the structure's order.", "The formation energy is relative to bcc Ba, grey As, trigonal Se and Cl₂ molecules.", "Our list of phases has no other structure of this formula, so none was compared."], "structure": {"cell": {"a": 8.022, "b": 13.917, "c": 7.797, "beta": 110.03}, "sites": [["Ba", "4i", 0.2484, 0, 0.7574], ["Ba", "8j", 0.2452, 0.1646, 0.2421], ["As", "2a", 0, 0, 0], ["Se", "4g", 0, 0.3335, 0], ["Cl", "2d", 0, 0.5, 0.5], ["Cl", "4h", 0, 0.1669, 0.5]], "relaxed_in": "r²SCAN+rVV10", "before_relaxation": {"source": "a calculated one from the Alexandria database", "space_group": "C2/m", "cell": {"a": 8.127, "b": 14.056, "c": 7.983, "beta": 109.81}, "sites": [["Ba", "4i", 0.249, 0, 0.7618], ["Ba", "8j", 0.2436, 0.1643, 0.2377], ["As", "2a", 0, 0, 0], ["Se", "4g", 0, 0.3335, 0], ["Cl", "2d", 0, 0.5, 0.5], ["Cl", "4h", 0, 0.1665, 0.5]]}}, "values": {"formation_energy_eV_per_atom": -2.237, "energy_above_hull_meV_per_atom": 4, "cohesive_energy_eV_per_atom": 4.38, "band_gap_eV": 0.0, "states_at_fermi_level_per_eV_per_atom": 0.32, "unenhanced_sommerfeld_coefficient_mJ_per_K2_per_mol_of_atoms": 0.76, "density_g_per_cm3": 4.72, "volume_Å3_per_atom": 34.07, "magnetic_order": "none", "dimensions_of_bonding": 3, "is_polar": false, "nearest_neighbours_Å": {"Ba–As": 3.18, "Ba–Se": 3.22, "Ba–Cl": 3.26}, "neighbours": {"Ba1": "1 As at 3.18 Å, 2 Se at 3.23 Å and 3 Cl (2 at 3.26 and 1 at 3.30 Å) [BaAsSe₂Cl₃ octahedron]", "Ba2": "1 As at 3.18 Å, 2 Se at 3.22 and 3.23 Å and 3 Cl (2 at 3.26 and 1 at 3.30 Å) [BaAsSe₂Cl₃ octahedron]", "As": "6 Ba at 3.18 Å", "Se": "6 Ba (2 at 3.22 and 4 at 3.23 Å)", "Cl1": "6 Ba (4 at 3.26 and 2 at 3.30 Å)", "Cl2": "6 Ba (4 at 3.26 and 2 at 3.30 Å)"}, "lowest_mixture_of_other_formulas": [{"formula": "Ba8As3SeCl4", "space_group": "R-3m", "share_of_atoms": 0.444, "formation_energy_eV_per_atom": -2.117, "structure_is_from": "Alexandria"}, {"formula": "Ba6Se5Cl", "space_group": "C2/m", "share_of_atoms": 0.333, "formation_energy_eV_per_atom": -2.385, "structure_is_from": "Alexandria"}, {"formula": "BaCl2", "space_group": "Pnma", "share_of_atoms": 0.167, "formation_energy_eV_per_atom": -3.03, "structure_is_from": "the Materials Project"}, {"formula": "Ba", "share_of_atoms": 0.056}], "energy_above_that_mixture_meV_per_atom": 4}, "notes_on_the_results": {"notes": ["Through its 1 As, 2 Se and 3 Cl, each Ba shares edges with 12 Ba, and corners with 6 Ba (Ba–As/Se/Cl–Ba 179 to 180°).", "No moments survive from a start with parallel spins."], "on_the_method": {"known_error": "On compounds with a large volume per atom in our tests, it missed measured formation enthalpies by 0.06 eV per atom and volumes by 1.7% on average. Its competing phases and elements may have used any of our builds. Put on one zero, their energies agreed within 0.13 meV per atom in nine of ten, but about one magnetic run in fifty ended in another state."}}, "run_times": {"relaxation_and_ground_state": ["The learned potential PET-MAD, first guess at the structure, which DFT may not use (12 atoms): 14 s on 4 vCPUs (AMD EPYC).", "r²SCAN+rVV10 single point (12 atoms, 3×3×3 k-mesh, spin-polarised): 17 s on 4 vCPUs (Intel Xeon).", "r²SCAN+rVV10 single point, 3 runs (12 atoms): from 6 s (100 k-points, light settings) to 11 s (252 k-points) on 16 vCPUs (AMD EPYC), summing to 27 s.", "r²SCAN+rVV10 relaxation (12 atoms, 96 k-points, 5 steps): 16 s on 16 vCPUs (Intel Xeon).", "r²SCAN+rVV10 single point with band energies (12 atoms, 5×5×5 k-mesh, bands at 186 k-points): 24 s on 16 vCPUs (Intel Xeon).", "Together these used 20 vCPU-minutes."]}}